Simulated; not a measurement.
{"formula": "Sc2Ni", "space_group": "C2/m", "property": "relaxed structure and formation energy", "method": {"name": "r²SCAN", "program": "dft", "known_error": "On alloys and other crystals with few anions or none in our tests, it missed measured formation enthalpies by 0.05 eV per atom and volumes by 1.5% on average. Its competing phases and elements may have used any of our builds. Put on one zero, their energies agreed within 0.13 meV per atom in nine of ten, but about one magnetic run in fifty ended in another state."}, "notes": ["A learned potential took the relaxation's first steps, and DFT finished it. No distortion of lower symmetry was looked for, except any that an order of spins or orbitals brings, so the crystal may be unstable against one.", "The hull is built from a list of measured and predicted phases of these elements, in the same method. Most of those were relaxed by a learned potential and then loosely by DFT, which in a few left the potential's cell as it was.", "In our tests the cohesive energies of 22 transition metals missed by 0.4 eV per atom on average, and a compound carries its elements' errors in proportion.", "The states at the Fermi level are averaged over about 0.1 eV.", "A label such as Sc1 counts that element's sites, in the structure's order.", "The formation energy is relative to hcp Sc (ferromagnetic in r²SCAN, unlike the real metal; the moments lower that metal by about 40 meV per Sc atom) and ferromagnetic fcc Ni."], "caution": "Some of these results are doubtful; see the notes after them.", "structure": {"cell": {"a": 11.407, "b": 3.357, "c": 7.311, "beta": 124.48}, "sites": [["Sc", "4i", 0.091, 0, 0.3877], ["Sc", "4i", 0.3375, 0, 0.9297], ["Ni", "4i", 0.3739, 0, 0.3159]], "relaxed_in": "r²SCAN", "before_relaxation": {"source": "a calculated one from the Alexandria database", "space_group": "C2/m", "cell": {"a": 11.263, "b": 3.402, "c": 7.321, "beta": 124}, "sites": [["Sc", "4i", 0.0906, 0, 0.3839], ["Sc", "4i", 0.3382, 0, 0.9297], ["Ni", "4i", 0.3714, 0, 0.3171]]}}, "values": {"formation_energy_eV_per_atom": -0.319, "energy_above_hull_meV_per_atom": 18, "cohesive_energy_eV_per_atom": 4.56, "band_gap_eV": 0.0, "states_at_fermi_level_per_eV_per_atom": 0.73, "unenhanced_sommerfeld_coefficient_mJ_per_K2_per_mol_of_atoms": 1.72, "density_g_per_cm3": 4.28, "volume_Å3_per_atom": 19.23, "magnetic_order": "ferromagnetic", "kind_of_order_is_decided_in_this_method": false, "net_moment_μB_per_formula_unit": 0.56, "dimensions_of_bonding": 3, "is_polar": false, "nearest_neighbours_Å": {"Sc–Ni": 2.59}, "neighbours": {"Sc1": "4 Ni (2 at 2.59 and 2 at 2.78 Å) and 10 Sc at 3.30 to 3.45 Å", "Sc2": "3 Ni (1 at 2.61 and 2 at 2.64 Å) and 10 Sc at 3.19 to 3.38 Å", "Ni": "7 Sc at 2.59 to 2.78 Å and 1 Ni at 2.60 Å"}, "lowest_mixture_of_other_formulas": [{"formula": "Sc3Ni", "space_group": "Pnma", "share_of_atoms": 0.667, "formation_energy_eV_per_atom": -0.257, "structure_is_by_analogy": true}, {"formula": "ScNi", "space_group": "Pm-3m", "share_of_atoms": 0.333, "formation_energy_eV_per_atom": -0.466, "structure_is_from": "the Materials Project"}], "energy_above_that_mixture_meV_per_atom": 7}, "measured": ["Measured on NiSc2 (fcc, Fd-3m): Sommerfeld coefficient 4.8 mJ/(K²·mol of atoms).", "Measured on NiSc2 (fcc, Fd-3m): band gap 0 eV (a metal, no gap)."], "notes_on_the_results": {"notes": ["The crystal lies 18 meV per atom above another structure of this formula, one built by analogy with a form of Sc₂Pt, in space group Pnma. That structure has a formation energy of −0.337 eV per atom and 18.7 Å³ per atom, and is listed with 12 atoms in its primitive cell. On its own mesh of k-points, that structure's gap is zero in r²SCAN.", "Another structure of this formula, one from the Materials Project in space group Fd-3m, lies 2 meV per atom below the crystal, which counts as a tie, and its volume is about 5% smaller.", "The magnetic order is undecided, since a rougher run with opposed spins, which are slight within the atomic spheres, ended near or below parallel spins and wasn't followed up. DFT often gives a metal weak moments that the real one lacks, so this one's may not be real."]}, "run_times": {"relaxation_and_ground_state": ["The learned potential PET-OMat, first guess at the structure, which DFT may not use (6 atoms): 8 s on 4 vCPUs (Intel Xeon).", "r²SCAN single point, 9 runs (6 atoms): from 8 s (80 k-points, spin-polarised) to 42 s (756 k-points) on 4 vCPUs, summing to 3.6 min.", "r²SCAN single point, 5 runs (spin-polarised): from 8 s (12 atoms, 150 k-points, light settings) to 22 s (12 atoms, 144 k-points, light settings) on 16 vCPUs, summing to 86 s.", "r²SCAN relaxation, 2 runs (6 atoms, 375 k-points, 6 steps): 11 s and 26 s (spin-polarised) on 16 vCPUs (Intel Xeon).", "r²SCAN single point with band energies (6 atoms, 756 k-points, bands at 477 k-points, spin-polarised): 40 s on 16 vCPUs (Intel Xeon).", "Together these used 58 vCPU-minutes."]}}